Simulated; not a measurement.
{"what": "Modifying a surface, as before an etch: added S, on bare Si(100), with buckled dimers (p(2×2))", "coverage": "8 S atoms in the cell, which is 6.8 per nm², or 1 for each (1×1) cell of the unreconstructed face", "series": "The coverage changes, through 1, 2, 4, 8, 12 and 16 in the cell.", "method": "Plane-wave PAW DFT in our DFT code, with a smooth cutoff centred on 570 eV, a Γ-centred 3×3 mesh, a dipole correction, and Gaussian smearing of 0.02 eV, extrapolated to zero. Slabs and gases were relaxed in r²SCAN+rVV10. RPBE, rev-vdW-DF2 and HSE06 are single points on the r²SCAN+rVV10 structures and lattice, and of those only rev-vdW-DF2 has dispersion. The cell keeps the untreated lattice, so a modified layer can be strained. Energies have no zero-point, thermal or spin–orbit terms, and none is a barrier. Each slab's energy had a search for lower electronic states, spin-polarised ones included (a lighter one in HSE06). Each gas is the lowest of a few shapes, in each functional's own lowest spin, which needn't be the measured ground state.", "starting_surface": "H₁₆Si₅₆, over 118.2 Å². The slab was cut from the bulk crystal, with 7 atomic layers and an H-capped back. The lowest 2 layers and their H are held. The p(2×2) buckling stands in for the real face's closely related c(4×2).", "search": "Basin hopping with short anneals, on the learned potentials PET-MAD-XS and PET-MAD-S (1.6), which have no spin, tried 8,871 structures, with the added atoms on the surface, in its bonds and beneath it. From the lowest, 200 more were tried on another learned potential. The lowest structures on like materials and at a neighbouring coverage (after a further search) were also tried here, first on a learned potential. The surface's own atoms could move, but none was added or lost. A structure didn't count if a molecule had come off, if two like added atoms had bonded, if one lay among the held atoms, or if it stood over 6 Å above the starting top. DFT calculated 19 of them and relaxed 7, with PET-MAD-S choosing the optimiser's steps. The lowest in this cell needn't be the real surface's form, nor one that it can reach.", "known_errors": "This kind's check against measurements passed for structures, and missed for energies and levels. In r²SCAN+rVV10, 25 bond lengths of adatoms on metals, Si and Ge were off by a mean 1.3% (0.03 Å), and the commonest site was right in all 30 layers, though for I on Ni(100) the lowest structure was a rebuilt one, and not the measured overlayer. It overbound H, O, Cl and I on metals by a mean 12% of the bond to the free atom (0.41 eV in 14 cases, against a mark of 8%), and by 28% in the four with a halogen. On those 14, rev-vdW-DF2 erred by 12% and RPBE by 5%. They take the lowest calculated coverage, which can be below the measured one. In r²SCAN+rVV10, eight changes of a work function, ionisation energy or electron affinity were off by a mean 38% (0.51 eV, against a mark of 25%), and 11 of 12 measured signs were right. The largest error was 87% (2.6 eV), for O on diamond, where the search found a rebuilt layer that the real surface needn't have. No binding energy was checked on a semiconductor. Against nine measured enthalpies of reactions among main-group gases, the bare electronic energies were off by a mean 2% (0.16 eV) in r²SCAN+rVV10, 8% in RPBE, 5% in rev-vdW-DF2 and 2% in HSE06. Against four of tungsten's fluorides, which also lack spin–orbit coupling, r²SCAN+rVV10 overbound by a mean 7% (0.9 eV). Removal energies haven't been checked against measurements, and aren't etch rates. They can jump by several eV between coverages, with how well the hole heals. Of about 1,600 whose remaining atoms another calculation also reached, a fifth were over 10% lower with the rest in its lowest known form. RPBE's removal energies can be far below the others'. In one test each on Si, TiN and HfO₂, relaxing the slabs in RPBE at its own volume raised them by 1, 5 and 19% (up to 0.65 eV), which closed under a fifth of that difference. A second search, twice as hard and from another seed, ended over 0.05 eV a cell above or below the first in 3 of 78 plain overlayers, and in 33 of 76 rebuilt layers. Those 33 differed by a median 3% of the mean reaction energy (0.04 eV), and four by over 10%. On the same structures and one k-point, VASP differed from our DFT code by a mean 0.7% in both 173 reaction energies (0.01 eV) and 100 removal energies (0.03 eV). Lower structures can still have been missed. A rebuilt layer's shift of levels depends on the structure that its search ended in, which all the methods share. In 76 such layers a second search moved it by a mean 22% (0.24 eV) in r²SCAN+rVV10, and by up to 2 eV, with a change of sign. It moved 78 plain overlayers' shifts by a mean 4%, and seven of those by 0.05 to 0.5 eV.", "lowest_structure_in_r²SCAN+rVV10": "Back bonds broken in the cell: 6. Added atoms that lie beneath a neighbour: 0. Atoms other than H, N, O, S and halogens that lie over 1.2 Å from the starting places that they best match: 4 Si (up to 3.9 Å). New bonds among the surface's own atoms: 2 Si–Si.", "reaction_energies_eV (negative is downhill)": [{"reaction": "1/2 S₂(g) → S(surface)", "mean_from_the_starting_surface": {"r²SCAN+rVV10": -2.5, "RPBE": -2.0, "rev-vdW-DF2": -2.37, "HSE06": -2.35}, "methods_on_its_sign": "they agree", "mean_from_4_to_8_in_the_cell": {"r²SCAN+rVV10": -2.54, "RPBE": -2.03, "rev-vdW-DF2": -2.4, "HSE06": -2.4}}, {"reaction": "S(g) → S(surface)", "mean_from_the_starting_surface": {"r²SCAN+rVV10": -4.93, "RPBE": -4.34, "rev-vdW-DF2": -4.83, "HSE06": -4.67}, "methods_on_its_sign": "they agree"}, {"reaction": "H₂S(g) → S(surface) + H₂(g)", "mean_from_the_starting_surface": {"r²SCAN+rVV10": -1.69, "RPBE": -1.23, "rev-vdW-DF2": -1.6, "HSE06": -1.4}, "methods_on_its_sign": "they agree"}], "taking_off_an_atom": {"about": "The energy to take one atom of the surface into the gas, alone or with ligands from within 5 Å. PET-MAD-S ranked up to 12 unlike atoms that have enough within that reach, mostly with only their own and the nearest others, and DFT relaxed what the easiest of those left behind. That had no further search, so each value is an upper bound on its reaction's energy in this cell. A lone atom was taken from a modified site. Bonds and moves are net changes, since a like atom can drop into the hole. Only these products were tried.", "from_this_surface": [{"leaves_as": "Si(g)", "its_unpaired_electrons_in_r²SCAN+rVV10": 2, "energy_eV": {"r²SCAN+rVV10": 6.0, "RPBE": 5.23, "rev-vdW-DF2": 5.62, "HSE06": 5.8}, "methods_on_the_sign": "they agree", "bonds_cut": {"Si–Si": 3, "Si–S": 1}, "net_bonds_gained_by_the_rest": {"Si–S": 2}, "atoms_tried": 10, "largest_move_of_the_rest_Å": 1.47}, {"leaves_as": "SiS(g)", "its_unpaired_electrons_in_r²SCAN+rVV10": 0, "energy_eV": {"r²SCAN+rVV10": 4.31, "RPBE": 3.24, "rev-vdW-DF2": 3.8, "HSE06": 3.99}, "methods_on_the_sign": "they agree", "bonds_cut": {"Si–Si": 4, "Si–S": 2}, "net_bonds_gained_by_the_rest": {"Si–Si": 3}, "its_ligands": "It had none of its 1 ligand, and took 1 from other atoms.", "atoms_tried": 12, "largest_move_of_the_rest_Å": 1.12}], "from_the_starting_surface": [{"leaves_as": "Si(g)", "its_unpaired_electrons_in_r²SCAN+rVV10": 2, "energy_eV": {"r²SCAN+rVV10": 6.2, "RPBE": 5.56, "rev-vdW-DF2": 5.83, "HSE06": 6.2}, "methods_on_the_sign": "they agree", "bonds_cut": {"Si–Si": 3}, "atoms_tried": 4, "largest_move_of_the_rest_Å": 0.83}]}, "the_modified_layer": {"about": "All in r²SCAN+rVV10, as means over each group. For the surface's own atoms, two numbers are the values before and after the modification. Bonds are judged by distance. A back bond joins two of the starting surface's atoms, other than H and terminal groups, and counts as broken once it's 25% longer or another atom has gone into it. ICOHP (more negative for a stronger covalent bond, and not a bond energy) and the bond order ICOBI come from our DFT code's own, still provisional projection, and compare only between bonds of the same elements. Bader's charges are left out where their basins are in doubt. Löwdin's depend on the projection, and show only trends.", "added_atoms": [{"atoms": "8 S, bonded to 2 Si", "height_over_those_Å": 1.23, "Bader_charge_e": -1.29, "Löwdin_charge_e": -0.26, "S–Si": {"length_Å": 2.186, "range_Å": [2.15, 2.22], "ICOHP_eV": -6.27, "ICOBI": 0.92}}], "lowest_and_highest_added_atom_over_the_starting_top_Å": [-0.25, 1.62], "mean_distance_to_the_nearest_like_added_atom_Å": {"S": 3.46}, "the_surface's_atoms": [{"atoms": "4 Si, bonded to 1 S of the added atoms", "rise_Å": 0.0, "Bader_charge_e": [0.0, 0.64], "change_of_Löwdin_charge_e": 0.2, "back_bonds_an_atom": {"before": 3.5, "kept": 3.0, "broken": 0.5}, "kept_back_bonds": {"to": "Si", "length_Å": [2.359, 2.408], "ICOHP_eV": [-5.45, -5.13], "ICOBI": [0.948, 0.872]}}, {"atoms": "6 Si, bonded to 2 S of the added atoms", "rise_Å": 0.46, "Bader_charge_e": [-0.01, 1.24], "change_of_Löwdin_charge_e": 0.41, "back_bonds_an_atom": {"before": 3.0, "kept": 1.5, "broken": 1.5, "new": {"Si": 0.5}}, "kept_back_bonds": {"to": "Si", "length_Å": [2.35, 2.377], "ICOHP_eV": [-5.55, -5.27], "ICOBI": [0.939, 0.862]}}], "broken_back_bonds_in_the_cell": 6}, "levels_eV": {"about": "The edges are the highest filled and lowest empty levels on the mesh, from the vacuum over the top face. The whole slab's are often states of its untreated back, so the upper half's take only levels with a third or more of their weight above about the starting slab's middle, and can jump by 1 eV or more as a level crosses that share. They are a thin slab's, which may be surface states, and aren't the bulk's ionisation energy or electron affinity.", "edges": {"r²SCAN+rVV10": {"before": {"whole_slab": [-5.34, -4.99], "upper_half": [-5.34, -4.99]}, "after": {"whole_slab": [-5.96, -4.77], "upper_half": [-5.96, -4.77]}}, "HSE06": {"before": {"whole_slab": [-5.5, -4.79], "upper_half": [-5.5, -4.79]}, "after": {"whole_slab": [-6.26, -4.62], "upper_half": [-6.26, -4.62]}}}, "rise_of_the_vacuum_level_over_the_held_atoms'_potential": {"r²SCAN+rVV10": 0.58, "RPBE": 0.58, "rev-vdW-DF2": 0.61, "HSE06": 0.66}}, "other_structures": {"others_that_r²SCAN+rVV10_relaxed_to_within_0.01_to_0.2_eV_a_cell": 0, "some_with_other_sites_or_bonds (which needn't be the next lowest)": [{"r²SCAN+rVV10_energy_above_this_one_eV_a_cell": 0.3, "added_atoms": "8 S bonded to 2 Si. Broken bonds of the surface's own: 4."}]}, "structure": {"about": "Relaxed in r²SCAN+rVV10, in Cartesian Å, and without its 48 deepest atoms.", "cell": [[10.872, 0.0, 0.0], [0.0, 10.872, 0.0], [0.0, 0.0, 29.0]], "added": ["S 8.86 6.05 12.84", "S 1.60 10.65 12.80", "S 1.59 6.20 12.52", "S 9.05 9.93 12.45", "S 4.07 3.91 12.29", "S 6.79 1.59 12.27", "S 4.46 9.07 12.24", "S 10.85 2.77 10.97"], "others": ["Si 10.55 7.02 11.83", "Si 0.17 9.32 11.82", "Si 3.02 10.38 11.18", "Si 7.61 6.14 11.05", "Si 2.77 5.16 11.03", "Si 8.05 0.31 11.01", "Si 5.42 2.75 11.01", "Si 5.72 7.92 10.83", "Si 4.06 1.25 9.85", "Si 6.78 4.22 9.82", "Si 1.36 9.50 9.74", "Si 9.47 6.79 9.71", "Si 9.59 1.52 9.69", "Si 4.07 6.68 9.68", "Si 1.27 3.94 9.67", "Si 6.86 9.60 9.64", "Si 8.13 2.83 8.40", "Si 2.73 2.62 8.40", "Si 2.64 8.05 8.39", "Si 0.05 0.06 8.38", "Si 10.81 5.39 8.36", "Si 5.38 10.86 8.36", "Si 8.28 8.28 8.32", "Si 5.45 5.42 8.30"]}, "run_times": ["r²SCAN+rVV10 relaxation of the starting surface in our DFT code, with other functionals' single points (72 atoms): 426 s on 16 vCPUs (AMD EPYC).", "r²SCAN+rVV10 relaxations of a gas in our DFT code, with other functionals' single points, 6 runs (1 to 3 atoms): 29 to 671 s each on 8 vCPUs (AMD EPYC).", "relaxations with the treatment undone, on the learned potential PET-MAD-S (1.6): 48 s on 16 vCPUs (Intel Xeon).", "r²SCAN+rVV10 relaxations of the surfaces that products leave behind, in our DFT code, with other functionals' single points, 2 runs (71 to 79 atoms): 1,084 to 2,475 s each on 16 vCPUs (AMD EPYC, Intel Xeon).", "HSE06 single points in our DFT code, from r²SCAN+rVV10's states (71 atoms): 52 s on one H200.", "basin hopping on the learned potentials PET-MAD-XS and PET-MAD-S (1.6), 3 runs (80 atoms): 996 to 1,310 s each on 16 vCPUs (AMD EPYC, Intel Xeon).", "random changes to structures, with no calculation: 7 s on 4 vCPUs (Intel Xeon).", "relaxations with a learned potential, and not DFT, 3 runs (80 atoms): 1 to 22 s each on one shared H100.", "r²SCAN+rVV10 relaxations of a coverage's candidates in our DFT code, with other functionals' single points (80 atoms): 3,468 s on 16 vCPUs (Intel Xeon).", "HSE06 single points in our DFT code, from r²SCAN+rVV10's states (80 atoms): 68 s on one H100."]}